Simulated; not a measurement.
{"formula": "VOF3", "space_group": "P2_1/c", "property": "vacancy", "of": {"defect": "F vacancy", "site": ["F", "4e", 0.4105, 0.6105, 0.8146], "charge": 0}, "method": {"name": "r²SCAN+rVV10 supercell, relaxed in a fixed cell", "program": "dft", "known_error": "In 25 pure metals the vacancy's energy was 0.3 eV from the measured one on average and up to 1.1 eV off, and five vacancies other than O's in compounds with a gap were 0.2 to 1.1 eV too low; no alloy or metallic compound was checked, and of magnetic compounds only two oxides, whose O vacancies were 0.3 and 0.9 eV too high."}, "notes": ["It is in a supercell of 80 atoms that repeats every 10.7 Å.", "In the compound the chemical potential of F is at most its element's, and wherever it is lower, the vacancy costs less by as much.", "Only the neutral defect was calculated, though in a crystal with a gap a charged one may cost less.", "An element's sites are numbered in the order in which the structure lists them.", "The remaining notes are on the crystal's structure and ground state.", "In our tests on thirteen oxides of pentavalent V, the gap in r²SCAN was from 13% narrower than the measured one to 30% wider, and more often wider."], "values": {"formation_energy_with_its_atom_put_in_its_element_eV": 3.7, "the_same_with_no_atom_moved_eV": 4.23, "element_as": "F₂ molecules", "change_of_net_moment_muB": 1.0}, "structure": {"cell": {"a": 5.483, "b": 4.991, "c": 9.255, "beta": 91.19}, "sites": [["V", "4e", 0.1746, 0.0836, 0.3758], ["O", "4e", 0.3029, 0.1664, 0.9406], ["F", "4e", 0.0478, 0.2066, 0.2102], ["F", "4e", 0.1537, 0.6365, 0.0458], ["F", "4e", 0.4105, 0.6105, 0.8146]], "relaxed_in": "r²SCAN+rVV10", "starting_structure": "a measured one from the Crystallography Open Database"}, "ground_state": {"method": "r²SCAN+rVV10", "program": "dft", "energy_above_hull_meV_per_atom": 0, "magnetic_order": "none"}, "notes_on_the_results": {"notes": ["Of the sites that DFT relaxed, the cheapest is F3.", "Relaxing moves the nearest atom, V, by 0.04 Å outwards. That counts only the distance from the site, and the whole move is up to 0.49 Å. The distances that shorten by 0.4 Å or more, to under 3.6 Å, are 1 F–V from 2.37 to 1.91 Å, 1 O–V from 3.90 to 3.39 Å, 1 F–O from 3.14 to 2.69 Å, 1 O–O from 4.11 to 3.03 Å, 1 F–O from 3.91 to 2.96 Å, 1 O–O from 4.86 to 3.30 Å and 1 more, which may include new bonds. One further O atom moves by 1.7 Å.", "The crystal's gap in r²SCAN+rVV10 is 3.79 eV, and the vacancy leaves 2.0 electrons in it, about 0.3 eV above the valence band, and 1.0 electrons in it, about 3.1 eV above the valence band. Its empty levels lie down to about 0.3 eV under the conduction band.", "A learned potential (PET-OMat) gave DFT its first guesses, and found no other low minimum by pushing the atoms around this vacancy. From the undistorted crystal, DFT reached the same energy. Also relaxed: F1, 0.12 eV higher (its largest move is O's 2.46 Å, its shortest new contact is F–V at 1.89 Å and its highest filled level lies about 3.0 eV above the valence band); F2, 0.70 eV higher (its largest move is F's 1.16 Å and its highest filled level lies about 3.6 eV above the valence band)."]}, "run_times": {"this_property": ["The learned potential PET-OMat, relaxations of a supercell with a vacancy (79 atoms, 3 defect positions): 4.2 min on 16 vCPUs (AMD EPYC).", "r²SCAN+rVV10 relaxation in a fixed cell, 13 runs (9 k-points): from 27 s (80 atoms, 6 steps) to 5.7 min (79 atoms, spin-polarised, 7 steps) on 16 vCPUs, summing to 29 min.", "r²SCAN+rVV10 single point, 17 runs (79 atoms, spin-polarised): from 24 s to 3.1 min (both of those: 9 k-points) on 16 vCPUs, summing to 19 min.", "r²SCAN+rVV10 single point, 2 runs (20 atoms): 10 s (36 k-points) and 15 s (64 k-points) on 4 vCPUs (Intel Xeon).", "Together these used 14 vCPU-hours.", "Its runs, timed or not, include those on the perfect crystal, but not any shared ones behind its element's energy."]}}